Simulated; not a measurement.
{"film": "amorphous In–Zn oxide (In:Zn = 1:5)", "defect": "one added H", "method": "Plane-wave PAW DFT in VASP 6.6.1, with the potentials In_d, Ga_d_GW, Zn, O and H, at 450 eV, in a periodic amorphous cell of about 72 metal atoms, made self-consistent at the one k-point (¼, ¼, ¼). Each run begins with a rough one in PBEsol, which in a charged cell gives a BRMIX warning, as it starts from neutral atoms. Every run is a single point at a structure that r²SCAN relaxed in our DFT code, in a cell that a learned potential had quenched. A defect's structure is a minimum from a search about one site. It needn't be the lowest there, nor its charge the stable one. The cell has one defect for about 100 O, and a uniform background cancels any charge. Its O are matched to the perfect film's by the least movement, which also names any vacant site, and a distance from the defect is from the nearest of that site and its H. r²SCAN and LAK are meta-GGAs, and HSE06 is a screened hybrid. A quadrupole coupling, as NMR sees it, is C_Q = eQV_zz/h, where V_zz is the largest principal value in size of the electric field gradient at the nucleus, with the atoms at rest and no spin. η is that tensor's asymmetry, from 0 to 1, and near 1 the sign of C_Q means little. Q is 2.85783 for ²H, −25.58 for ¹⁷O, 772 for ¹¹⁵In, 107 for ⁷¹Ga and 122 for ⁶⁷Zn, in mb (Pyykkö, Mol. Phys. 116, 1328, 2018), the last good to 8%. The cores are frozen, so their polarisation is left out. The atoms described are any H, any hydroxyl's O, the nearest metal to any H on metal and, where electrons are trapped, the nearby metal or pair of metals whose spheres gain most s electrons in r²SCAN. Beside an H, those must also match the metals that hold the electrons in our DFT code. If that leaves no O or no metal, the most changed one is added, which is that within 4 Å whose 1s level the defect moves most, up or down. In, Ga and Zn count as bonded to O within 2.65, 2.35 and 2.5 Å, and to H within 2.45, 2.2 and 2.25, and H to O within 1.3.", "film's_making": "The film is modelled by 6 cubic, periodic and stoichiometric cells of 150 atoms, with no surface and no hydrogen of their own. A learned potential cooled each from a melt, at 30 K/ps from 1,900 to 700 K, at no pressure. Most compositions were cooled more slowly, but those like this one then tend to crystallise. 2 more of this film's cells were dropped for beginning to crystallise. r²SCAN relaxed the cells to zero pressure, though a cube keeps a shear stress of about 1 GPa, and aged them: it put a vacancy (neutral, and +2) or a proton at each O, or a hydride beside each metal atom, relaxed, undid that and relaxed again, and kept any form that was over 0.04 eV lower with no O–O or metal–metal bond. A wider search can still find lower ones. A sputtered or ALD film isn't made so, and its structure may differ.", "known_errors": "Against PySCF's r²SCAN with all electrons in 11 small molecules, the gradients at In, Ga and Zn were on average 10 to 12% too small with the usual potentials, and 2 to 4% with semicore ones, which free the next s and p shells. With either they were about 4% too small at O, and 3% too large at H. In four cells of amorphous InGaZnO₄, semicore potentials raised In's by 10%, Ga's by 9% and Zn's by 4%. No value here is corrected for that. In five defects' cells with the usual potentials, a cutoff of 600 eV or four k-points moved an element's in r²SCAN by under 1% on average. No larger cell was tried, and no second code has repeated a film.", "lab_check": "Against seven measured couplings of Zn, Ga and O in crystalline oxides and hydroxides, r²SCAN's median miss was 20%, which misses our bar of 15%, LAK's 20% and HSE06's 18%. r²SCAN's were 20 to 26% too small at three Ga, 43% at the one Zn, and up to 17% too large at three O. With semicore potentials, which we tried afterwards, its median miss was 18%. We found none at In or H, or in a film.", "series": "Quadrupole couplings: added H atoms in amorphous In–Zn oxide (In:Zn = 1:5)", "cell": {"name": "cell 4, site 113", "atoms_with_no_defect": "In12 Zn60 O78", "side_Å": 12.29, "film's_density_g/cm³": 5.92}, "charge": "−1", "hydrogen_is": "a hydroxyl", "atoms_within_4_Å_of_the_defect_or_described_below,_by_their_numbers_in_this_cell,_xyz_in_Å": "H 150: 0.00 0.00 0.00; O 112: -0.52 -0.65 0.55; O 129: 1.07 0.96 -0.93; Zn 70: 1.79 1.27 0.84; Zn 69: -0.52 -2.18 -0.87; Zn 13: -2.16 0.34 1.06; Zn 39: 0.52 -1.48 2.06; O 113: 2.27 -0.62 1.25; O 145: -0.93 -1.00 -2.35; Zn 46: 2.48 -0.92 -0.67; Zn 59: 0.65 0.08 -2.66; Zn 35: -2.10 1.98 -0.82; Zn 38: -0.95 2.55 1.37; O 138: 1.44 -2.50 -1.07; O 102: 0.83 2.16 2.21; Zn 33: 0.65 2.64 -2.00; O 137: -1.80 -3.30 -0.05; O 149: -1.26 -2.08 2.90; O 111: -2.27 1.72 2.58; Zn 28: -2.93 -0.59 -2.46; O 101: -1.20 3.13 -2.06; O 90: -3.64 -0.85 1.34", "about_this_form": ["Its H is bonded as at charge +1, and metals nearby trap the two further electrons. Except in Ga-rich films with no In, such forms nearly always lie over their site's form at +1 in HSE06, even with the Fermi level at the conduction edge.", "The film doesn't go back once this defect is undone, so its changes include a lasting rearrangement."], "nuclei": [{"nucleus": "²H of atom 150", "is": "a hydroxyl's H", "neighbours_(and_how_many_O_each_metal_has)": "nearest O at 0.996 and 1.71 Å; its O has Zn at 1.98 Å (3 O), Zn at 2.01 Å (5 O), Zn at 2.08 Å (4 O)", "C_Q_MHz": {"r²SCAN": 0.197, "LAK": 0.195, "HSE06": 0.198}, "η": {"r²SCAN": 0.02, "LAK": 0.02, "HSE06": 0.02}}, {"nucleus": "¹⁷O of atom 112", "is": "a hydroxyl's O", "neighbours_(and_how_many_O_each_metal_has)": "Zn at 1.98 Å (3 O), Zn at 2.01 Å (5 O), Zn at 2.08 Å (4 O); H at 0.996 Å", "from_the_defect_Å": 1.0, "in_the_perfect_film": "Zn at 1.88 Å (4 O), Zn at 1.94 Å (5 O), Zn at 1.98 Å (4 O), Zn at 2.01 Å (4 O)", "moved_from_there_Å": 0.23, "in_the_perfect_film_in_r²SCAN": {"C_Q_MHz": 1.19, "η": 0.43}, "C_Q_MHz": {"r²SCAN": -4.08, "LAK": -4.47, "HSE06": -4.15}, "η": {"r²SCAN": 0.68, "LAK": 0.56, "HSE06": 0.68}}, {"nucleus": "⁶⁷Zn of atom 35", "is": "a metal with a share of the trapped electrons", "neighbours": "O at 1.92 and 1.98 Å; nearest metal Zn at 2.49 Å", "from_the_defect_Å": 3.0, "in_the_perfect_film": "O at 1.86, 1.91 and 1.94 Å; nearest metal Zn at 2.82 Å", "moved_from_there_Å": 0.17, "s_electrons_gained_in_r²SCAN": 0.12, "in_the_perfect_film_in_r²SCAN": {"C_Q_MHz": 52.4, "η": 0.43}, "C_Q_MHz": {"r²SCAN": 44.4, "LAK": 45.1, "HSE06": 45.9}, "η": {"r²SCAN": 0.63, "LAK": 0.65, "HSE06": 0.67}}], "other_atoms_within_4_Å": {"columns": "the atom (and its neighbours), its distance from the defect in Å, C_Q in MHz in the perfect film in r²SCAN, the same here in r²SCAN, LAK and HSE06, and η here in r²SCAN", "rows": ["O 129 (Zn4) 1.71 3.76 3.98 3.74 4.12 0.73", "Zn 70 (4 O) 2.35 -19.0 21.5 21.9 22.0 0.90", "Zn 69 (4 O) 2.40 -13.0 22.7 23.3 -23.6 0.99", "Zn 13 (3 O, was 4 O) 2.43 41.3 24.0 24.2 24.6 0.44", "Zn 39 (5 O) 2.59 -18.4 17.6 18.2 17.9 0.05", "O 113 (Zn4) 2.67 1.30 0.84 0.74 0.89 0.73", "O 145 (Zn4) 2.72 -2.31 -2.13 -2.06 -2.19 0.76", "Zn 46 (4 O) 2.72 31.7 38.4 39.2 39.0 0.45", "Zn 59 (4 O) 2.73 -10.7 -11.9 -12.0 -12.3 0.84", "Zn 38 (3 O, was 4 O) 3.05 20.6 -17.5 -17.7 -18.4 0.56", "O 138 (Zn4) 3.07 -1.52 1.31 1.28 1.31 0.64", "O 102 (InZn3) 3.20 2.06 1.78 1.65 1.90 0.53", "Zn 33 (4 O) 3.37 23.1 21.8 22.1 22.2 0.83", "O 137 (Zn4) 3.76 -1.64 -1.58 -1.53 -1.63 0.73", "O 149 (Zn4, was Zn5) 3.78 1.72 3.70 3.45 3.81 0.38", "O 111 (Zn4) 3.84 -2.71 2.84 2.72 2.92 0.63", "Zn 28 (4 O) 3.87 23.5 20.9 21.2 21.2 0.46", "O 101 (Zn4) 3.93 2.69 -1.48 1.37 -1.55 0.97", "O 90 (Zn4) 3.97 1.58 1.13 1.11 1.19 0.29"]}, "run_times": ["r²SCAN ground state, with core levels and field gradients, in VASP, 2 runs (150 to 151 atoms): 328 to 481 s each on 16 vCPUs (AMD EPYC).", "LAK ground state, with core levels and field gradients, in VASP (151 atoms): 359 s on 16 vCPUs (AMD EPYC).", "HSE06 ground state, with core levels and field gradients, in VASP (151 atoms): 1,987 s on 16 vCPUs (Intel Xeon)."]}